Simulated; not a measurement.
{"formula": "ZrNbTe4", "space_group": "P2/m", "property": "Bader charges", "method": {"name": "r²SCAN+rVV10, with Bader's analysis of the density", "program": "our DFT code", "known_error": "In our tests on over 100 crystals, our DFT code's and VASP's mean charges of an element differed by 0.01 e in the median, and by about 0.3 e at most, in perchlorates, where our DFT code's match a calculation with all the electrons."}, "notes": ["Sites are numbered by element in the order of the structure's list, and are given only where an element's atoms differ by 0.05 e or more.", "A Bader charge is not an oxidation state: in a salt it's usually smaller, and in an alloy it also counts how the atoms share the space.", "Our own script averages the atoms' charges, and gives any maximum of the density on a bond between two like atoms of a non-metal or metalloid to those atoms.", "Electrons between the atoms, as in an electride, count as an atom's unless the density has a maximum there.", "The values leave out spin–orbit coupling."], "caution": "The crystal's structure or ground state is in some doubt; see the notes after the results.", "values": {"mean_charges_e": {"Zr": 1.67, "Nb": 1.28, "Te": -0.74}, "charges_of_unlike_sites_e": {"Te1": -0.69, "Te2": -0.78}, "mean_basin_volumes_Å3": {"Zr": 14.8, "Nb": 15.9, "Te": 35.3}}, "structure": {"cell": {"a": 6.639, "b": 3.825, "c": 6.776, "beta": 89.92}, "sites": [["Zr", "1a", 0, 0, 0], ["Nb", "1e", 0.5, 0.5, 0], ["Te", "2m", 0.3402, 0, 0.7367], ["Te", "2n", 0.1733, 0.5, 0.2682]], "relaxed_in": "r²SCAN+rVV10", "starting_structure": "a calculated one from the Alexandria database"}, "ground_state": {"method": "r²SCAN+rVV10", "program": "our DFT code", "energy_above_hull_meV_per_atom": 45, "magnetic_order": "ferromagnetic", "kind_of_order_is_decided_in_this_method": false}, "notes_on_the_results": {"notes": ["The remaining notes are on the crystal's structure and ground state.", "The magnetic order is undecided, since the lowest states are too close to rank with confidence. DFT often gives a metal weak moments that the real one lacks, so this one's may not be real."]}, "run_times": {"this_property": ["Our DFT code, r²SCAN+rVV10 single point with Bader charges (6 atoms, 512 k-points, spin-polarised): 46 s on 16 vCPUs (AMD EPYC)."]}}